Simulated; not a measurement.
{"formula": "Eu6SbO12", "space_group": "R-3", "property": "magnetic ground state among collinear orders", "method": {"name": "r²SCAN", "program": "dft", "known_error": "On compounds whose moments are Eu's in our tests, it told rightly whether a magnet has a net moment or is an antiferromagnet in 40 of 65, gave a net moment to 25 of the 51 antiferromagnets, and gave moments to all 6 that have no magnetic order. Its competing phases and elements may have used any of our builds. Put on one zero, their energies agreed within 0.13 meV per atom in nine of ten, but about one magnetic run in fifty ended in another state."}, "notes": ["The moments are spins alone, and a site's is that within a sphere whose radius is about 0.4 of its atom's shortest bond.", "A label such as O1 counts that element's sites, in the structure's order.", "The values with spin–orbit coupling rest on a further run, with no atom moved and the spins started along c. All the others leave it out.", "The polarisation is averaged over about 0.1 eV.", "r²SCAN can make the volume of a compound of divalent Eu 5% too small. It also binds trivalent Eu too weakly, by about 0.6 eV for each Eu atom beyond its usual error, in our test against measurement.", "r²SCAN can choose the wrong magnetic order in a metal."], "caution": "Some of these results are doubtful; see the notes after them.", "values": {"magnetic_order": "ferromagnetic", "kind_of_order_is_decided_in_this_method": true, "net_moment_μB_per_formula_unit": 35.0, "magnetisation_T": 1.51, "site_moments_μB": {"Eu": 5.89, "O1": -0.22, "O2": -0.06}, "spin_polarisation_at_fermi_level_percent": 100, "whole_band_gap_of_the_insulating_spin_eV": 4.76, "with_spin_orbit": {"sizes_of_spin_moments_μB": {"Eu": 5.85, "O": {"from": 0.06, "to": 0.21}}, "net_spin_moment_μB_per_formula_unit": 34.86}, "without_it_on_the_same_k_points": {"sizes_of_spin_moments_μB": {"Eu": 5.89, "O": {"from": 0.06, "to": 0.22}}, "net_spin_moment_μB_per_formula_unit": 35.0}, "list_of_orders": [{"order": "parallel spins", "energy_meV_per_magnetic_atom": 0}, {"order": "spins opposed in none of the Eu–Eu pairs at 3.62 Å and half at 3.68 Å", "energy_meV_per_magnetic_atom": 16.1}, {"order": "spins opposed in 2/3 of the Eu–Eu pairs at 3.62 Å and 1/3 at 3.68 Å", "energy_meV_per_magnetic_atom": 27}, {"order": "spins opposed in none of the Eu–Eu pairs at 3.62 Å and 2/3 at 3.68 Å", "energy_meV_per_magnetic_atom": 27}, {"order": "spins opposed in all of the Eu–Eu pairs at 3.62 Å and all at 3.68 Å", "energy_meV_per_magnetic_atom": 45}]}, "structure": {"cell": {"a": 9.93, "c": 9.512}, "sites": [["Eu", "18f", 0.0481, 0.2575, 0.6527], ["Sb", "3a", 0, 0, 0], ["O", "18f", 0.0331, 0.225, 0.4019], ["O", "18f", 0.0428, 0.1905, 0.8912]], "relaxed_in": "r²SCAN", "starting_structure": "a guess, made by putting other elements into another crystal's structure, and relaxing or resizing it with learned potentials"}, "ground_state": {"method": "r²SCAN", "program": "dft", "energy_above_hull_meV_per_atom": 0}, "notes_on_the_results": {"notes": ["By their coarse meshes of k-points, the list's energies can be several meV off.", "Its Eu has a moment of about 6 μB, which marks it as trivalent, or nearly so. The real trivalent ion has no moment in its ground state, since its orbital moment, which is left out here, cancels its spin. r²SCAN also puts its one empty majority-spin 4f level at or just above the Fermi level, which closes any real gap or makes it far too narrow.", "This is the lowest state found from ten collinear starts. The list's distances and energies, per Eu, are from rougher runs with fewer k-points, on the structure relaxed from parallel spins. With the two compared states relaxed and with the full k-points, the best other state of short period (spins opposed in none of the pairs at 3.62 Å and 2/3 at 3.68 Å) lies 26 meV per Eu higher. An order that turns over less often, as with two layers up and two down, or unevenly, as with one spin in four, lies closer to parallel spins, at +15.2 meV per Eu with the full k-points, but isn't counted as the best other state. The list leaves out further states, from +34 up.", "It is a half-metal, with its gap in the minority spin. r²SCAN puts europium's filled 4f states too high, which often closes a gap, and then makes its magnetic order and spin polarisation unreliable. In that functional the crystal's electrons nearly fill whole bands, so the real one may well be a semiconductor."]}}